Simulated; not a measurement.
{"formula": "Ag9ZnGa2", "space_group": "P4/mmm", "property": "relaxed structure and formation energy", "method": {"name": "r²SCAN", "program": "dft", "known_error": "On alloys and other crystals with few anions or none in our tests, it missed measured formation enthalpies by 0.05 eV per atom and volumes by 1.5% on average. Its competing phases and elements may have used any of our builds. Put on one zero, their energies agreed within 0.13 meV per atom in nine of ten, but about one magnetic run in fifty ended in another state."}, "notes": ["A learned potential took the relaxation's first steps, and DFT finished it. No distortion of lower symmetry was looked for, except any that an order of spins or orbitals brings, so the crystal may be unstable against one.", "The hull is built from a list of measured and predicted phases of these elements, in the same method. Most of those were relaxed by a learned potential and then loosely by DFT, which in a few left the potential's cell as it was.", "In our tests the cohesive energies of 22 transition metals missed by 0.4 eV per atom on average, and a compound carries its elements' errors in proportion.", "The states at the Fermi level are averaged over about 0.1 eV.", "A label such as Ag1 counts that element's sites, in the structure's order.", "The formation energy is relative to fcc Ag, hcp Zn and α-Ga.", "Our list of phases has no other structure of this formula, so none was compared."], "structure": {"cell": {"a": 4.055, "c": 12.239}, "sites": [["Ag", "1a", 0, 0, 0], ["Ag", "2e", 0, 0.5, 0.5], ["Ag", "2g", 0, 0, 0.3319], ["Ag", "4i", 0, 0.5, 0.1643], ["Zn", "1c", 0.5, 0.5, 0], ["Ga", "2h", 0.5, 0.5, 0.3322]], "relaxed_in": "r²SCAN", "before_relaxation": {"source": "a calculated one from the Alexandria database", "space_group": "P4/mmm", "cell": {"a": 4.108, "c": 12.323}, "sites": [["Ag", "1a", 0, 0, 0], ["Ag", "2e", 0, 0.5, 0.5], ["Ag", "2g", 0, 0, 0.333], ["Ag", "4i", 0, 0.5, 0.1648], ["Zn", "1c", 0.5, 0.5, 0], ["Ga", "2h", 0.5, 0.5, 0.3317]]}}, "values": {"formation_energy_eV_per_atom": 0.013, "energy_above_hull_meV_per_atom": 36, "cohesive_energy_eV_per_atom": 2.74, "band_gap_eV": 0.0, "states_at_fermi_level_per_eV_per_atom": 0.3, "unenhanced_sommerfeld_coefficient_mJ_per_K2_per_mol_of_atoms": 0.7, "density_g_per_cm3": 9.7, "volume_Å3_per_atom": 16.77, "magnetic_order": "none", "dimensions_of_bonding": 3, "is_polar": false, "nearest_neighbours_Å": {"Ag–Ag": 2.86, "Ag–Zn": 2.86, "Ag–Ga": 2.87}, "neighbours": {"Ag1": "8 Ag at 2.86 Å and 4 Zn at 2.87 Å [cuboctahedron]", "Ag2": "8 Ag (4 at 2.87 and 4 at 2.89 Å) and 4 Ga at 2.89 Å [cuboctahedron]", "Ag3": "4 Ga at 2.87 Å and 8 Ag (4 at 2.88 and 4 at 2.89 Å) [cuboctahedron]", "Ag4": "8 Ag (2 at 2.86, 4 at 2.87 and 2 at 2.88 Å), 2 Zn at 2.86 Å and 2 Ga at 2.89 Å [cuboctahedron]", "Zn": "12 Ag (8 at 2.86 and 4 at 2.87 Å) [cuboctahedron]", "Ga": "12 Ag (4 at 2.87 and 8 at 2.89 Å) [cuboctahedron]"}, "lowest_mixture_of_other_formulas": [{"formula": "Ag4ZnGa", "space_group": "Pnma", "share_of_atoms": 0.5, "formation_energy_eV_per_atom": -0.036, "structure_is_from": "Alexandria"}, {"formula": "Ag7Ga2", "space_group": "P-62m", "share_of_atoms": 0.375, "formation_energy_eV_per_atom": -0.014, "structure_is_by_analogy": true}, {"formula": "Ag", "share_of_atoms": 0.125}], "energy_above_that_mixture_meV_per_atom": 36}, "notes_on_the_results": {"notes": ["No lower state came from starting with parallel or opposed spins."]}, "run_times": {"relaxation_and_ground_state": ["The learned potential PET-MAD, first guess at the structure, which DFT may not use (12 atoms): 11 s on 4 vCPUs (Intel Xeon).", "r²SCAN single point, 7 runs (12 atoms): from 8 s (144 k-points, light settings) to 40 s (432 k-points) on 4 vCPUs (AMD EPYC), summing to 2.4 min.", "r²SCAN single point, 4 runs (24 atoms, 72 k-points, spin-polarised, light settings): 9 to 19 s each on 16 vCPUs, summing to 58 s.", "r²SCAN relaxation (12 atoms, 243 k-points, 6 steps): 9 s on 16 vCPUs (AMD EPYC).", "r²SCAN single point with band energies (12 atoms, 256 k-points, bands at 130 k-points): 8 s on 16 vCPUs (AMD EPYC).", "Together these used 30 vCPU-minutes."]}}